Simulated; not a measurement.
{"formula": "YSiO2N", "space_group": "C2/c", "property": "point defect", "of": {"defect": "Si vacancy", "site": ["Si", "8f", 0.2161, 0.4562, 0.125]}, "method": {"name": "r²SCAN supercell at one k-point, searched from several starting structures in PBEsol, corrected for its size, and set against HSE06's band edges", "program": "VASP 6.6.1, with our DFT code for the band edges and the permittivity, and pydefect 0.10.1 for the correction"}, "notes": ["At a charge of −2 or above, the vacancy's holes can bond the anions around it in many ways. So further starting structures brought those anions together, or moved one towards the empty site. The most promising new structures, if any, were also relaxed in r²SCAN, and count where it finds them clearly lower. A still lower one isn't ruled out.", "The remaining notes are on the crystal's structure and ground state.", "The gap in r²SCAN is typically 20 to 30% too narrow, by our tests."], "caution": "Some of these results are doubtful; see the notes after them.", "values": {"host_band_gap_eV": 5.77, "stable_charges": [2, -1, -2, -4], "further_charges_may_be_stable": true, "transition_levels": [{"charges": "+2/-1", "above_valence_band_eV": 2.06, "below_conduction_band_eV": 3.71}, {"charges": "-1/-2", "above_valence_band_eV": 2.88, "below_conduction_band_eV": 2.89}, {"charges": "-2/-4", "above_valence_band_eV": 3.21, "below_conduction_band_eV": 2.56}], "formation_energy_with_fermi_level_at_valence_band_top_eV": {"+2": 2.69, "+1": 4.79, "0": 6.85, "-1": 8.86, "-2": 11.74, "-3": 15.45, "-4": 18.17}, "formation_energy_with_fermi_level_in_mid_gap_eV": 5.97, "growth_for_these_energies": {"favours_the_defect": "most", "chemical_potentials_from_elements_at_0_K_eV": {"Si": -1.62}, "in_equilibrium_with": ["N₂ gas at 1000 K and 1 bar", "solid Y₂O₃ from the Materials Project", "solid Y₂SiO₅ from the Materials Project"]}, "opposite_growth": {"chemical_potentials_from_elements_at_0_K_eV": {"Si": 0.0}, "in_equilibrium_with": ["elemental Si"], "adds_to_formation_energy_eV": 1.62}, "unpaired_electrons": {"+2": 0, "-1": 1, "-2": 0, "-4": 0}, "capture_of_a_carrier": {"charge_before": -1, "captures": "electron", "zero_phonon_line_eV": 2.89, "relaxation_energy_eV": 1.45, "mean_phonon_energy_meV": 97, "huang_rhys_factor": 14.9, "classical_barrier_to_nonradiative_capture_eV": 0.36, "emission_peak_if_radiative_eV": 1.44, "emission_width_at_300_K_eV": 0.91}}, "structure": {"cell": {"a": 7.03, "b": 12.197, "c": 18.19, "beta": 90.86}, "sites": [["Y", "4a", 0, 0, 0], ["Y", "4e", 0, 0.0084, 0.25], ["Y", "4e", 0, 0.3186, 0.25], ["Y", "4e", 0, 0.6551, 0.25], ["Y", "8f", 0.0196, 0.3344, 0.5006], ["Si", "8f", 0.0798, 0.1722, 0.6288], ["Si", "8f", 0.205, 0.2106, 0.1211], ["Si", "8f", 0.2161, 0.4562, 0.125], ["O", "8f", 0.1383, 0.1535, 0.1982], ["O", "8f", 0.1435, 0.1555, 0.042], ["O", "8f", 0.1641, 0.4841, 0.7028], ["O", "8f", 0.1663, 0.483, 0.5465], ["O", "8f", 0.1942, 0.1769, 0.708], ["O", "8f", 0.1966, 0.175, 0.5516], ["N", "8f", 0.0421, 0.0524, 0.8732], ["N", "8f", 0.0538, 0.2888, 0.8746], ["N", "8f", 0.0966, 0.3355, 0.123]], "relaxed_in": "r²SCAN", "starting_structure": "a measured one from the Crystallography Open Database"}, "ground_state": {"method": "r²SCAN", "program": "our DFT code", "energy_above_hull_meV_per_atom": 0, "magnetic_order": "none"}, "notes_on_the_results": {"notes": ["By its imaginary polar vibration the perfect crystal would distort at 0 K, and these numbers are for the undistorted form.", "Charges from +2 to −4 were calculated, in a supercell of 180 atoms whose images lie 12.2 Å apart. There, at one mean-value k-point, away from Γ, VASP relaxed 55 defect structures with PBEsol, and then, with r²SCAN, the best at each charge that the defect held. A relaxation stops, often at its first step in the second functional, once it is predicted to gain under 4 meV more in the first or 8 meV in the second, and that gain is counted. One that runs out of steps may have up to 50 meV left. The size correction (after Kumagai and Oba) uses a static permittivity taken as 11 to 32 by axis. In our DFT code's perturbation theory with r²SCAN a polar vibration is imaginary, at 31i cm⁻¹, so the crystal has no static permittivity of its own, and that vibration is taken as real and very soft. Of three sites it is on the one that is lowest at a charge of −4, by 0.15 and 0.20 eV in PBEsol. Its other charges were started only there, and on another site its levels may differ.", "Aligned by the mean electrostatic potential, HSE06's valence-band top lies 0.67 eV below r²SCAN's, and its conduction-band bottom 0.31 eV above r²SCAN's, whose gap is 4.80 eV with the supercell's settings. Unless it is said below, a deep level stays put while those edges move, so its depth changes by that edge's shift.", "The level (+2/−1) takes more than one electron at once, but there the charge +1 lies 0.05 eV higher and 0 lies 0.05 eV higher, so near that a negative U isn't shown. The level (−2/−4) takes more than one electron at once (negative U), and there the charge −3 lies 0.49 eV higher.", "At a charge of −4, its 2 nearest O (at first 1.64 Å away) move about 0.35 Å outwards, and its 2 nearest N (at first 1.70 Å away) move about 0.5 Å outwards. At a charge of −2, its 2 nearest O (at first 1.64 Å away) move about 0.6 Å outwards, and its 2 nearest N (at first 1.70 Å away) move about 0.4 Å inwards, and two N have formed a bond of 1.54 Å. At a charge of −1, with one unpaired electron and 73% of the atoms' spin on two N, its 2 nearest O (at first 1.64 Å away) move about 0.55 Å outwards, and its 2 nearest N (at first 1.70 Å away) move about 0.45 Å inwards, and two N have formed a bond of 1.37 Å. At a charge of +2, one O atom nearby moves 1.4 Å, and then has 1 N at 1.29 Å, and 3 atoms have between them formed 1 N–N bond of 1.26 Å and 1 N–O bond of 1.29 Å.", "At a charge of −1 the defect can capture an electron from the conduction-band bottom, which frees 2.89 eV. The atoms then move, by 2.4 amu^½ Å in mass-weighted distance, and give 1.45 eV to phonons, so the emission peaks at 1.44 eV. Of that relaxation, 0.38 eV is the correction for the cell's size, mostly for the ions' polarisation beyond it. The motion and its forces are only those within the cell. By the forces that set off that motion, the phonons' mean energy is 97 meV, and so the Huang–Rhys factor is 15. That makes the band 0.88 eV wide at half its height in the cold, and 0.91 eV at 300 K. The two states' parabolas cross 0.36 eV up, which is the classical barrier to capture without light. Any error in HSE06's gap passes into these energies. Stiff modes rule the phonons' mean energy, so the Huang–Rhys factor is a lower bound. The electron is taken from its band's edge, though by this method it first traps itself in this crystal, by 0.35 eV, which would lower the zero-phonon line by as much. In our tests in GaN, this method's emission peaks were 0.15 to 0.9 eV too low.", "With the Fermi level at the valence-band top, N on Si's site and a distant vacancy of N together cost 1.2 eV less, so there this vacancy may turn into such a pair.", "N₂ and O₂ are taken as no richer than at 1000 K and 1 bar, and all else is at 0 K. With the Fermi level less than 1.23 eV below the conduction-band bottom its energy is below zero, so it would form until it had pushed the Fermi level back.", "Only the nearest neighbours are listed, so longer bonds may be left out. HSE06 often makes so wide a gap too narrow, by a few tenths of an eV or, in the widest, by over 2 eV, so levels may lie further from one edge or both than is given, and one just inside the true gap may be missed. The edges' error also passes into the formation energies of charged states, and of those with a shallow or localised carrier."], "on_the_method": {"known_error": "This sort of defect wasn't checked systematically, but donors' levels deeper than 0.1 eV were 0.4 eV from measured ones on average, and anion vacancies' 0.6 eV; formation energies were 0.5 eV off for Schottky and Frenkel pairs, nearly all in halides, and a like calculation of neutral oxygen vacancies was 0.8 eV off."}}, "run_times": {"this_property": ["Our DFT code, r²SCAN single point (60 atoms, 12 k-points): 6 s on 16 vCPUs (AMD EPYC).", "Our DFT code, HSE06 single point with band energies (60 atoms, 9 k-points, bands at 4 k-points): 9.0 min on 16 vCPUs (AMD EPYC).", "Our DFT code, r²SCAN single point with band energies (60 atoms, 30 k-points, bands at 4 k-points): 13 s on 16 vCPUs (AMD EPYC).", "Our DFT code, r²SCAN DFPT Γ-point phonons, permittivity and Born charges with their ground state (60 atoms, 12 k-points, further k-points of its own for the field's response): 3.6 min on 16 vCPUs (AMD EPYC).", "pydefect, finite-size charge corrections, 51 runs: 2 to 4 s each on 4 vCPUs, summing to 2.5 min.", "Its runs, timed or not, include those on the perfect crystal, and any on an element, but not those behind its hull of competing phases."]}}